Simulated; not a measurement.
{"formula": "Y4BiTeSe2", "space_group": "P2/m", "property": "optical response and colour of a metal", "method": {"name": "r²SCAN+rVV10", "program": "dft", "known_error": "In our tests on 21 metals, its reflectance near 633 nm missed the measured one by 4 percentage points in the median, but by 19 to 28 in copper, TiN and AuAl₂, and in an earlier test by 38 in VN."}, "notes": ["The spectrum is that of independent particles, without local fields or spin–orbit coupling. The free electrons' damping isn't calculated, but taken as 0.1 eV. The transitions between bands are smeared by 0.1 eV, and their lifetimes, which would smooth peaks and dips, are left out.", "A reflectance is a flat surface's at normal incidence, and the colour is that of its mirror reflection in daylight. They and ε are means over polarisations. The film is free-standing and has that mean ε, and the sunlight is AM1.5G. The sphere is far smaller than the wavelength, and a value for a range is a mean over photon energy. The dip is the lowest clear local minimum from 390 to 750 nm, and its place is only rough.", "The lowest plasmon is taken as the first energy at which ε₁ rises through zero with an ε₂ under 2, or under 5 if that zero is sharp. The strongest peak of energy loss can lie far higher. Over 8 eV ε₁ often grazes zero, so the plasmon can be many eV wide, and another zero could have counted. Its energy hasn't been tested against measurement."], "structure": {"cell": {"a": 7.291, "b": 4.206, "c": 7.381, "beta": 109.21}, "sites": [["Y", "2m", 0.2368, 0, 0.7203], ["Y", "2n", 0.2562, 0.5, 0.2763], ["Bi", "1a", 0, 0, 0], ["Te", "1e", 0.5, 0.5, 0], ["Se", "1f", 0, 0.5, 0.5], ["Se", "1g", 0.5, 0, 0.5]], "relaxed_in": "r²SCAN+rVV10", "starting_structure": "a calculated one from the Alexandria database"}, "values": {"unscreened_plasma_energy_of_free_electrons_eV": 3.48, "least_unscreened_plasma_energy_over_polarisations_eV": 2.83, "polarisation_of_plasmon_and_onset": "in the direction in which the crystal conducts best", "lowest_plasmon_eV": 15.73, "interband_onset_eV": null, "reflectance_percent": {"450 nm": 28, "550 nm": 27, "633 nm": 34, "650 nm": 35}, "permittivity_at_633_nm": {"ε1": 0.66, "ε2": 7.1}, "dip_in_reflectance": {"wavelength_nm": 520, "reflectance_percent": 26}, "interband_ε2": {"0.5 eV": 45, "0.75 eV": 20, "1 eV": 7.8, "1.25 eV": 17, "1.5 eV": 12, "2 eV": 6.8, "3 eV": 7.3, "5 eV": 8.0}, "colour_CIELAB": {"L*": 60, "a*": 7, "b*": 0, "C*": 7}, "sunlight_absorbed_by_an_opaque_piece_percent": 54, "daylight_through_a_10_nm_film_percent": 54, "width_of_hyperbolic_range_eV": 0.44, "absorption_of_a_small_sphere_in_water_um2_per_um3": {"400 to 700 nm": 19, "700 to 1350 nm": 12}, "mean_interband_ε2_from_800_to_2500_nm": 18}, "ground_state": {"method": "r²SCAN+rVV10", "program": "dft", "energy_above_hull_meV_per_atom": 32, "magnetic_order": "none"}, "notes_on_the_results": {"notes": ["The free electrons' plasma energy is 3.48 eV (3.8 along a, 3.7 along b and 2.8 perpendicular to the ab plane). The plasmon is given for light polarised in the direction in which the crystal conducts best. That polarisation's ε₁ first rises through zero at 1.86 eV, but with an ε₂ of 5.5 that is too damped to count as a plasmon. The lowest zero that is sharp, or has little loss, is the plasmon at 15.73 eV.", "Up to 8 eV, the mean ε₂ of the transitions between bands has local peaks of 19 at 1.3 eV and 8.1 at 5.2 eV. For light polarised in the direction in which the crystal conducts best, the ε₂ of the transitions between bands is already over 1 at 0.3 eV, the lowest energy that is looked at, so no onset is given. A clear window, in which it stays under 1 just above the plasmon, is looked for only where the plasmon lies under 5 eV.", "At 633 nm, by axis, ε is 0.33 + 5.3i along b, 0.53 + 6.0i at 25° from a and 1.1 + 10i at 44° from c. Depending on the polarisation, the reflectance runs from 30 to 41%, a contrast of 11 points.", "Between 0.5 and 5 eV, a small sphere of it in water absorbs with its most prominent peak at 1.75 eV, where its cross-section for each volume is 24 μm² per μm³ and ε is −1.5 + 5.7i for the polarisation that absorbs most. By 5 eV that cross-section has risen further, to 40. The sphere's plasmon needs ε₁ near −3.5 and a small ε₂.", "From 0.77 eV to 1.21 eV the crystal is hyperbolic: ε₁ is negative for one polarisation and positive for another, and in both larger in size than ε₂. The loss matters least at 0.92 eV, where ε is −26 + 13i along b and 14 + 4.4i perpendicular to the ab plane. Its lower end is set by the positive ε₁, and just beyond it ε is 5.1 + 5.5i perpendicular to the ab plane. Its upper end is set by the negative ε₁, and just beyond it ε is −8.8 + 9.0i along a."]}, "run_times": {"this_property": ["r²SCAN+rVV10 single point with independent-particle optics (8 atoms, 250 k-points, 133 bands, k·p interpolation between the k-points): 38 s on 16 vCPUs (AMD EPYC)."]}}